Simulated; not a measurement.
{"series": "Loss of X from In(OtBu)X2 as a radical, in the gas", "what_changes": "the ligand X", "about": "These values are gathered from the members' own records, and the series may have further members that aren't given here. A pair of members is compared in the methods that have both. The methods disagree on it if two put it in opposite orders, each by more than any stated margin, and it's otherwise too close to tell if one is within that margin. Signs are counted likewise. A percentage is null where the mean size is within the margin. Agreement between methods doesn't show that they're right.", "quantities": [{"quantity": "the reaction's enthalpy at 298 K, in kJ/mol", "methods_and_checks": ["Single points, in Gaussian bases, on PBE0-D3(BJ) structures, with shared vibrational and spin–orbit terms. CCSD(T) is in a triple-zeta basis, with MP2's correction to quadruple zeta. A member may never have been made. The check that follows covers only the members that are marked as within it. On 36 measured main-group bond enthalpies (nearly all to H, halogens or alkyls, and none of them to Ga or In), ωB97M-V is off by a mean of 10 kJ/mol (3.1%), and passes the marks that were set beforehand."], "members": [{"member": "InMe2(OtBu) (X = Me)", "ωB97M-V": 263.6, "PBE0-D3(BJ)": 248.0, "r²SCAN-D4": 228.3, "ωB97M(2)": 262.7, "CCSD(T)": 258.3}, {"member": "InCl2(OtBu) (X = Cl)", "ωB97M-V": 368.7, "PBE0-D3(BJ)": 356.6, "r²SCAN-D4": 355.1, "ωB97M(2)": 366.1, "CCSD(T)": 360.3}], "agreement": {"margin": 4.0, "all methods": {"on_each_member's_sign": {"agree": 2, "disagree": 0}, "on_each_pair's_order": {"agree": 1, "disagree": 0}}, "PBE0-D3(BJ) against ωB97M-V": {"on_each_member's_sign": {"agree": 2, "disagree": 0}, "on_each_pair's_order": {"agree": 1, "disagree": 0}, "mean_difference": -13.8, "mean_absolute_difference_as_percent_of_the_mean_size": 4.4, "mean_absolute_difference_in_changes_between_members_as_percent_of_their_mean_size": 3.3}, "r²SCAN-D4 against ωB97M-V": {"on_each_member's_sign": {"agree": 2, "disagree": 0}, "on_each_pair's_order": {"agree": 1, "disagree": 0}, "mean_difference": -24.4, "mean_absolute_difference_as_percent_of_the_mean_size": 7.7, "mean_absolute_difference_in_changes_between_members_as_percent_of_their_mean_size": 20.6}, "ωB97M(2) against ωB97M-V": {"on_each_member's_sign": {"agree": 2, "disagree": 0}, "on_each_pair's_order": {"agree": 1, "disagree": 0}, "mean_difference": -1.75, "mean_absolute_difference_as_percent_of_the_mean_size": 0.6, "mean_absolute_difference_in_changes_between_members_as_percent_of_their_mean_size": 1.6}, "CCSD(T) against ωB97M-V": {"on_each_member's_sign": {"agree": 2, "disagree": 0}, "on_each_pair's_order": {"agree": 1, "disagree": 0}, "mean_difference": -6.85, "mean_absolute_difference_as_percent_of_the_mean_size": 2.2, "mean_absolute_difference_in_changes_between_members_as_percent_of_their_mean_size": 2.9}}}, {"quantity": "the length of the bond that breaks, in Å", "methods_and_checks": ["Relaxed in PBE0-D3(BJ), in the DFT code. On 33 measured gas-phase bond lengths, PBE0-D3(BJ) is off by a mean of 0.009 Å (0.5%), and passes the marks that were set beforehand."], "members": [{"member": "InMe2(OtBu) (X = Me)", "PBE0-D3(BJ)": 2.148}, {"member": "InCl2(OtBu) (X = Cl)", "PBE0-D3(BJ)": 2.313}]}]}